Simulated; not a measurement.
{"formula": "Ti6RuRh5", "space_group": "Immm", "property": "Mössbauer parameters", "of": {"nucleus": "99Ru"}, "method": {"name": "r²SCAN", "program": "dft", "known_error": "In our tests its isomer shifts missed 11 measured ones by 0.06 mm/s on average, of a range of 1.9."}, "notes": ["The parameters are for atoms at rest. Velocities are for the γ ray of 89.4 keV. The coupling is eQVzz, for the excited level's tabulated quadrupole moment Q of +231 mb (Stone, IAEA, INDC(NDS)-0833, 2021).", "The isomer shift is against Ru metal, from the density at the nucleus by a straight line that is fitted to the measured shifts of 11 sites. Four of those are complex ions, which we calculated in salts of our own choice. We haven't compared this nucleus's calculated couplings with measured ones."], "caution": "Some of these results are doubtful; see the notes after them.", "values": {"sites": {"Ru": {"isomer_shift_mm_per_s": 0.03, "quadrupole_coupling_mm_per_s": -0.19, "Vzz_1e21_V_per_m2": -2.47, "asymmetry": 0.22, "Vzz_axis": "along b"}}}, "structure": {"cell": {"a": 4.392, "b": 6.011, "c": 13.377}, "sites": [["Ti", "4g", 0, 0.2529, 0], ["Ti", "8l", 0, 0.2463, 0.3369], ["Ru", "2b", 0, 0.5, 0.5], ["Rh", "2c", 0.5, 0.5, 0], ["Rh", "4i", 0, 0, 0.1631], ["Rh", "4j", 0.5, 0, 0.32]], "relaxed_in": "r²SCAN", "starting_structure": "a calculated one from the Alexandria database"}, "ground_state": {"method": "r²SCAN", "program": "dft", "energy_above_hull_meV_per_atom": 36, "magnetic_order": "none"}, "notes_on_the_results": {"notes": ["At Ru, a coarser mesh of k-points changes the quadrupole coupling by 0.01 mm/s.", "By Löwdin's projections, Ru's d orbitals hold 7.46 electrons, and dxy + dx²−y² − (dxz + dyz)/2 − dz² is +0.03, with z along the axis of Vzz. These counts move charge from anions to cations, so they compare only between sites with like neighbours, and to about 0.03 electron. A positive imbalance makes Vzz more positive, but uneven p orbitals, which aren't counted, often outweigh it."]}, "run_times": {"this_property": ["r²SCAN single point with electric field gradients (12 atoms, 1,125 k-points): 33 s on 16 vCPUs (Intel Xeon).", "r²SCAN single point with electric field gradients (12 atoms, 480 k-points): 52 s on 4 vCPUs (Intel Xeon).", "r²SCAN single point (12 atoms, 480 k-points): 77 s on 4 vCPUs (Intel Xeon).", "Together these used 17 vCPU-minutes."]}}